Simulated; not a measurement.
{"material": "amorphous SiO₂/largely crystalline HfO₂ with an oxide layer of 75% B and 25% Sn", "family": "dipole layers between amorphous silica and largely crystalline hafnia", "design": {"dopant": "Sn", "codopant": "B", "share": 75}, "added_cations_1e14_per_cm2": {"B": 5.44, "Sn": 1.81}, "method": "Learned potentials made this structure. NEP89 quenched the two films, and PET-MAD relaxed them, and then, with every mass set to 25 u, melted the middle of the stack at 5000 K, held it at 3200 K for 4.5 ps, cooled it to 1400 K in 9 ps and then to 100 K, and relaxed it. r²SCAN at 500 eV (PAW, Γ point, dipole correction) then relaxed it for up to 12 steps, towards 0.12 eV/Å. Atoms tagged 0 stayed where the potentials put them, and those tagged 2 moved as one body. The undoped stacks' and crystalline oxides' values were calculated beforehand in the DFT code, with the same PAW files. A threshold shift is the vacuum step of a blank, which is the same stack with a layer of HfO₂, less this stack's.", "check_against_measurements": "This method missed its check: for six elements, differences between mean shifts were 0.32 V off, where 0.25 was allowed and predicting no change gives 0.44. That supports a large change's direction, and not its size. The other quantities are unchecked. No measured shift was compared for B. No measured shift was compared for Sn.", "limits": "There is no silicon channel, gate metal or fixed charge, and the layer was put at the interface by hand. The potentials have no explicit long-range electrostatics. PET-MAD's energies favour large dipoles more than r²SCAN's do, so it probably exaggerates differences between layers. The slab's free faces can set its gap. The melt's height is fixed by an assumed volume for each oxide, which the added thickness mostly repeats.", "note": "This is one small glass. Its step scatters from glass to glass by 0.6 to 1.2 V, depending on the layer, so only the mean of many is a prediction. A state's shares are as the DFT code divides it among the atoms, and another division would give other shares.", "zero_of_the_shifts": "The blank only adds HfO₂ to HfO₂, which should shift nothing, yet its vacuum step lies 0.26 ± 0.05 V from that of the stack with no layer, for an unknown cause. So the zero of these shifts is unsure by about that much, and those from the blank were mostly more negative than the measured ones. This layer's mean shift is negative from the blank and positive from the stack with no layer, so the calculation doesn't show which way it moves a threshold.", "threshold_shift_of_all_cells_V": {"mean": -0.013, "standard_error": 0.08, "cells": 111, "mean_from_the_stack_with_no_layer": 0.24}, "r2SCAN": {"vacuum_step_hafnia_less_silica_eV": -2.026, "slab_gap_eV": 1.063, "highest_filled_state_shares": {"O": 0.95, "Si": 0.05, "Hf": 0.0, "B": 0.0, "Sn": 0.0}, "lowest_empty_state_shares": {"O": 0.52, "Si": 0.01, "Hf": 0.01, "B": 0.03, "Sn": 0.42}, "threshold_shift_V": 0.201, "largest_force_left_eV_per_angstrom": 0.736, "dopants": {"B": {"effective_coordination_number": 2.93, "oxygen_bond_angstrom": 1.372, "share_of_its_oxygens_on_Si": 0.24, "share_of_its_oxygens_on_Hf": 0.71}, "Sn": {"effective_coordination_number": 4.87, "oxygen_bond_angstrom": 2.044, "share_of_its_oxygens_on_Si": 0.1, "share_of_its_oxygens_on_Hf": 0.9}}, "Si_O_Si_bridges": 44, "oxygens_on_one_Si": 9, "O_O_bonds": 0}, "structure_from_the_learned_potentials": {"cell_angstrom": [10.5, 10.5, 29.0], "elements": "O Si O O O O O O Si Si O O O Si O O O Si O O Si O O O Si Si O Si Si Si Si O O O O O O Si Si O Si O Si O O O O O Si Si O O O Si O O O Si O O Si O Si O O Si Si O O O O O Hf O O O Hf O O O O O O O O O Hf O Hf O O O O O O O Hf O O O O O Hf O Hf O O O Hf O Hf Hf Hf O O O Hf O Hf Hf O O O Hf Hf O Hf O Hf O O Hf O O O Hf O Hf Hf Hf O Hf O O B Sn O B O O B O O O O O O O O O Sn B B B O", "tags": "110000110001111101010001101100011000100010010101110001001001010101101000212111222211222212122122111221111212222212121111211221222122111112122111111111111111111111111", "positions_angstrom": [[9.891, 4.144, 12.181], [0.715, 1.184, 9.4], [7.84, 9.416, 5.783], [8.157, 5.403, 7.572], [1.144, 0.239, 6.03], [3.814, 4.537, 5.77], [5.863, 8.933, 10.568], [6.642, 0.924, 9.847], [5.002, 1.686, 6.305], [2.759, 5.348, 6.733], [5.724, 2.92, 5.559], [7.451, 9.488, 14.994], [4.184, 0.158, 9.544], [3.125, 0.175, 10.766], [7.424, 5.378, 11.48], [4.484, 7.017, 12.026], [7.448, 3.324, 9.08], [9.026, 5.278, 11.39], [1.737, 1.59, 8.152], [0.467, 8.766, 12.901], [8.158, 5.497, 5.944], [0.932, 2.723, 5.832], [3.029, 6.828, 6.151], [9.387, 5.054, 9.82], [9.797, 8.215, 11.846], [9.995, 9.21, 8.835], [9.925, 8.614, 10.3], [10.346, 2.601, 12.054], [6.322, 9.556, 6.349], [4.019, 7.942, 6.767], [8.679, 4.283, 8.622], [5.449, 5.645, 10.041], [9.76, 6.615, 11.906], [1.177, 5.092, 6.632], [6.14, 9.698, 7.967], [0.122, 8.522, 5.787], [9.08, 1.829, 12.724], [4.744, 5.787, 8.629], [5.435, 4.437, 6.014], [9.903, 0.354, 8.885], [6.015, 4.421, 11.196], [5.652, 0.36, 5.688], [0.051, 3.935, 6.409], [4.923, 4.726, 12.423], [9.838, 3.474, 7.804], [5.219, 3.254, 10.188], [8.956, 8.503, 7.823], [1.604, 0.115, 10.248], [6.329, 10.128, 14.036], [6.15, 2.365, 9.244], [4.578, 7.365, 8.203], [5.369, 8.294, 5.935], [9.338, 4.465, 5.456], [4.903, 8.537, 11.822], [8.583, 6.984, 5.544], [2.973, 9.179, 6.676], [6.874, 3.11, 11.908], [1.333, 9.26, 6.633], [5.412, 1.902, 7.85], [0.171, 2.291, 10.458], [9.041, 8.372, 6.201], [3.149, 1.447, 11.762], [1.845, 1.586, 6.532], [8.544, 8.884, 12.575], [5.596, 4.886, 7.576], [7.484, 2.172, 13.022], [5.74, 10.135, 9.472], [3.397, 1.702, 6.122], [7.105, 2.771, 14.516], [3.217, 5.222, 8.315], [0.969, 8.95, 8.19], [6.674, 5.241, 5.315], [6.428, 7.772, 23.259], [3.96, 2.454, 15.984], [10.384, 6.034, 23.632], [0.614, 5.068, 17.391], [9.304, 9.196, 14.411], [1.175, 2.21, 12.9], [2.326, 9.53, 23.679], [5.131, 9.521, 23.628], [2.644, 4.275, 21.855], [10.425, 4.286, 21.669], [4.439, 8.985, 16.145], [6.14, 3.062, 18.022], [2.326, 6.024, 23.673], [7.9, 0.776, 21.868], [6.426, 0.773, 23.255], [7.572, 9.526, 23.685], [0.193, 4.59, 19.355], [10.431, 0.777, 21.672], [6.714, 5.327, 19.354], [10.376, 2.537, 23.623], [2.65, 0.775, 21.864], [8.684, 4.268, 18.39], [5.181, 7.767, 21.67], [7.903, 7.78, 21.874], [0.389, 1.094, 19.592], [1.689, 7.837, 18.013], [9.573, 0.818, 18.177], [5.174, 4.272, 21.662], [2.32, 2.529, 23.674], [3.972, 9.473, 19.999], [4.991, 0.68, 19.486], [6.985, 0.641, 19.333], [3.5, 0.295, 15.887], [10.433, 7.791, 21.679], [5.382, 0.576, 14.986], [7.897, 4.281, 21.862], [3.764, 6.024, 22.146], [7.567, 2.526, 23.674], [9.015, 6.03, 22.158], [1.176, 4.278, 23.252], [2.343, 3.348, 16.845], [5.18, 0.768, 21.667], [1.179, 9.763, 19.694], [5.129, 6.017, 23.624], [3.269, 7.67, 19.259], [3.46, 9.3, 11.581], [0.095, 8.11, 19.553], [0.508, 6.948, 16.65], [5.125, 2.525, 23.621], [5.481, 9.007, 13.25], [1.589, 1.306, 16.49], [1.182, 7.78, 23.262], [1.177, 0.779, 23.257], [4.606, 7.465, 17.915], [3.766, 9.525, 22.151], [7.572, 6.023, 23.683], [9.01, 2.53, 22.149], [3.592, 4.362, 17.916], [10.382, 9.538, 23.643], [3.761, 2.526, 22.144], [4.22, 2.486, 20.027], [4.296, 0.65, 17.702], [6.87, 0.668, 12.94], [6.001, 2.202, 16.043], [3.89, 5.959, 20.067], [6.422, 4.274, 23.25], [8.111, 9.753, 18.123], [9.019, 9.53, 22.163], [2.651, 7.778, 21.867], [4.94, 4.314, 19.35], [10.164, 0.279, 15.327], [9.01, 5.947, 19.912], [4.18, 5.819, 12.614], [8.0, 2.282, 18.486], [6.398, 8.931, 17.635], [5.168, 8.488, 17.173], [2.214, 4.378, 15.166], [3.034, 5.811, 13.386], [2.356, 1.483, 12.911], [1.102, 6.268, 19.854], [9.552, 8.16, 17.802], [2.721, 0.733, 13.97], [1.896, 6.717, 15.179], [9.301, 2.496, 20.075], [1.681, 9.601, 15.745], [7.484, 1.104, 16.887], [1.258, 2.826, 18.918], [8.974, 9.369, 19.998], [2.347, 8.519, 13.845], [0.894, 0.274, 15.842], [8.024, 5.219, 19.215], [2.403, 5.565, 14.581], [9.763, 7.516, 15.234]]}, "structure_after_r2SCAN": {"cell_angstrom": [10.5, 10.5, 29.0], "elements": "O Si O O O O O O Si Si O O O Si O O O Si O O Si O O O Si Si O Si Si Si Si O O O O O O Si Si O Si O Si O O O O O Si Si O O O Si O O O Si O O Si O Si O O Si Si O O O O O Hf O O O Hf O O O O O O O O O Hf O Hf O O O O O O O Hf O O O O O Hf O Hf O O O Hf O Hf Hf Hf O O O Hf O Hf Hf O O O Hf Hf O Hf O Hf O O Hf O O O Hf O Hf Hf Hf O Hf O O B Sn O B O O B O O O O O O O O O Sn B B B O", "tags": "110000110001111101010001101100011000100010010101110001001001010101101000212111222211222212122122111221111212222212121111211221222122111112122111111111111111111111111", "positions_angstrom": [[9.98, 4.25, 12.158], [0.708, 1.188, 9.37], [7.84, 9.416, 5.783], [8.157, 5.403, 7.572], [1.144, 0.239, 6.03], [3.814, 4.537, 5.77], [5.852, 9.046, 10.652], [6.549, 0.955, 9.882], [5.002, 1.686, 6.305], [2.759, 5.348, 6.733], [5.724, 2.92, 5.559], [7.106, 9.63, 15.297], [4.105, 0.004, 9.508], [3.065, 0.043, 10.719], [7.4, 5.237, 11.55], [5.02, 7.14, 12.239], [7.448, 3.324, 9.08], [8.999, 5.326, 11.399], [1.737, 1.59, 8.152], [0.394, 9.07, 12.713], [8.158, 5.497, 5.944], [0.932, 2.723, 5.832], [3.029, 6.828, 6.151], [9.342, 5.093, 9.835], [9.701, 8.28, 11.822], [9.995, 9.21, 8.835], [9.899, 8.559, 10.272], [10.338, 2.694, 11.964], [6.322, 9.556, 6.349], [4.019, 7.942, 6.767], [8.679, 4.283, 8.622], [5.406, 5.668, 10.075], [9.634, 6.692, 12.003], [1.177, 5.092, 6.632], [6.14, 9.698, 7.967], [0.122, 8.522, 5.787], [9.022, 1.996, 12.631], [4.744, 5.787, 8.629], [5.435, 4.437, 6.014], [9.903, 0.354, 8.885], [5.909, 4.422, 11.199], [5.652, 0.36, 5.688], [0.051, 3.935, 6.409], [4.798, 4.81, 12.428], [9.838, 3.474, 7.804], [5.16, 3.284, 10.145], [8.956, 8.503, 7.823], [1.534, 0.085, 10.268], [6.027, 10.398, 14.352], [6.124, 2.397, 9.227], [4.578, 7.365, 8.203], [5.369, 8.294, 5.935], [9.338, 4.465, 5.456], [4.948, 8.685, 11.933], [8.583, 6.984, 5.544], [2.973, 9.179, 6.676], [6.623, 2.999, 11.958], [1.333, 9.26, 6.633], [5.412, 1.902, 7.85], [0.169, 2.324, 10.408], [9.041, 8.372, 6.201], [3.159, 1.382, 11.658], [1.845, 1.586, 6.532], [8.399, 8.992, 12.415], [5.596, 4.886, 7.576], [7.47, 2.342, 13.104], [5.71, 10.146, 9.449], [3.397, 1.702, 6.122], [7.089, 3.167, 14.478], [3.217, 5.222, 8.315], [0.969, 8.95, 8.19], [6.674, 5.241, 5.315], [5.935, 8.005, 23.087], [3.612, 2.851, 15.834], [9.891, 6.266, 23.46], [0.231, 5.328, 17.19], [8.794, 9.695, 14.209], [1.178, 2.229, 12.8], [1.833, 9.763, 23.507], [4.638, 9.754, 23.456], [2.152, 4.507, 21.683], [9.932, 4.518, 21.497], [4.02, 9.395, 15.831], [5.746, 3.427, 17.827], [1.834, 6.257, 23.501], [7.408, 1.008, 21.696], [5.934, 1.006, 23.083], [7.08, 9.759, 23.513], [-0.226, 4.838, 19.226], [9.939, 1.01, 21.5], [6.304, 5.611, 19.214], [9.884, 2.77, 23.451], [2.158, 1.008, 21.692], [8.282, 4.529, 18.249], [4.689, 8.0, 21.498], [7.41, 8.012, 21.702], [-0.093, 1.305, 19.429], [1.131, 8.101, 17.813], [9.102, 0.978, 17.989], [4.681, 4.504, 21.49], [1.828, 2.762, 23.502], [3.46, 9.676, 19.856], [4.532, 0.861, 19.384], [6.514, 0.933, 19.102], [3.142, 0.824, 15.886], [9.94, 8.024, 21.507], [5.065, 1.032, 14.982], [7.404, 4.514, 21.69], [3.272, 6.257, 21.974], [7.075, 2.759, 23.502], [8.522, 6.262, 21.986], [0.684, 4.511, 23.08], [1.883, 3.838, 16.7], [4.687, 1.001, 21.495], [0.619, 9.947, 19.538], [4.637, 6.25, 23.452], [2.694, 7.902, 19.143], [3.358, 9.193, 11.677], [-0.48, 8.297, 19.383], [-0.007, 7.251, 16.474], [4.633, 2.758, 23.449], [5.275, 9.455, 13.31], [1.188, 1.831, 16.123], [0.69, 8.012, 23.09], [0.685, 1.011, 23.085], [3.9, 7.854, 17.638], [3.274, 9.758, 21.979], [7.08, 6.255, 23.511], [8.518, 2.763, 21.977], [3.158, 4.659, 17.824], [9.89, 9.77, 23.471], [3.268, 2.758, 21.972], [3.835, 2.718, 19.85], [3.46, 0.896, 17.75], [7.105, 0.754, 13.469], [5.72, 2.77, 15.859], [3.462, 6.227, 19.883], [5.93, 4.507, 23.078], [7.578, 9.973, 17.893], [8.526, 9.763, 21.991], [2.158, 8.01, 21.695], [4.532, 4.583, 19.258], [9.849, 0.711, 14.988], [8.602, 6.235, 19.735], [4.358, 6.048, 12.693], [7.566, 2.536, 18.326], [5.702, 9.355, 17.586], [4.561, 8.853, 16.987], [2.01, 5.005, 15.082], [3.227, 6.383, 13.465], [2.261, 1.412, 12.688], [0.704, 6.526, 19.664], [9.005, 8.263, 17.566], [2.492, 0.478, 13.725], [1.709, 7.325, 14.956], [8.83, 2.697, 19.894], [1.322, 10.048, 15.715], [7.03, 1.49, 16.668], [0.772, 3.073, 18.744], [8.391, 9.54, 19.752], [1.88, 9.049, 13.956], [0.518, 0.736, 15.611], [7.61, 5.493, 19.051], [2.354, 6.139, 14.485], [9.586, 8.091, 14.928]]}, "run_times": ["melt and quench of 2 cells with the learned potential PET-MAD, 64 runs (165 atoms): 3,891 to 7,274 s each on 4 vCPUs (AMD EPYC).", "r²SCAN relaxation, 127 runs (165 atoms): 132 to 909 s each on 16 vCPUs (AMD EPYC, Intel Xeon).", "HSE06 single point, 4 runs (165 atoms): 714 to 772 s each on 16 vCPUs (Intel Xeon)."]}